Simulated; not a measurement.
{"formula": "Tl3CeBi2S6", "space_group": "C2/m", "property": "relaxed structure and formation energy", "method": {"name": "r²SCAN+rVV10", "program": "dft", "known_error": "On compounds with a large volume per atom in our tests, it missed measured formation enthalpies by 0.06 eV per atom and volumes by 1.7% on average. Its competing phases and elements may have used any of our builds. Put on one zero, their energies agreed within 0.13 meV per atom in nine of ten, but about one magnetic run in fifty ended in another state."}, "notes": ["A learned potential took the relaxation's first steps, and DFT finished it. No distortion of lower symmetry was looked for, except any that an order of spins or orbitals brings, so the crystal may be unstable against one.", "The values with spin–orbit coupling rest on a further run, with no atom moved and the spins started along c. All the others leave it out. In our tests on four compounds of Pb, formation energies lay 0.12 eV per atom below measured enthalpies on average without the coupling, and 0.03 below with it.", "The hull is built from a list of measured and predicted phases of these elements, in the same method. Most of those were relaxed by a learned potential and then loosely by DFT, which in a few left the potential's cell as it was.", "Without spin–orbit coupling, which lowers free atoms of Tl, Pb, Bi and Po, the cohesive energy is too high.", "A label such as Tl1 counts that element's sites, in the structure's order.", "The formation energy is relative to hcp Tl, fcc Ce, rhombohedral Bi and orthorhombic S₈.", "Our list of phases has no other structure of this formula, so none was compared.", "r²SCAN leaves the 4f electron of trivalent Ce at the Fermi level, which can make an insulator a metal. A partly filled 4f shell has several states in r²SCAN, and a calculation can end in one that is up to 0.1 eV per atom above the lowest.", "Beside the open 4f shell of trivalent Ce, Eu or Yb, the gap in r²SCAN+rVV10 usually opens at the 4f levels, and was 4 to 8 times too narrow in our tests on five oxides.", "With spin–orbit coupling a gap in r²SCAN+rVV10 is usually too narrow, so it needn't be nearer the real one than the gap without.", "r²SCAN+rVV10 can choose the wrong magnetic order, or give one to a crystal that really has none.", "The moment on Ce is the spin alone, without the orbital moment, which opposes the spin and is usually larger."], "caution": "Some of these results are doubtful; see the notes after them.", "values": {"formation_energy_eV_per_atom": -0.895, "energy_above_hull_meV_per_atom": 0, "cohesive_energy_eV_per_atom": 3.81, "band_gap_eV": 0.18, "gap_is_direct": false, "least_direct_gap_eV": 0.26, "density_g_per_cm3": 6.94, "volume_Å3_per_atom": 27.21, "magnetic_order": "ferromagnetic", "kind_of_order_is_decided_in_this_method": false, "net_moment_μB_per_formula_unit": 1.0, "formation_energy_with_spin_orbit_eV_per_atom": -0.801, "band_gap_with_spin_orbit_eV": 0.0, "dimensions_of_bonding": 3, "is_polar": false, "nearest_neighbours_Å": {"Bi–S": 2.83, "Ce–S": 2.85, "Tl–S": 3.19}, "neighbours": {"Tl1": "6 S (2 at 3.19 and 4 at 3.20 Å) [TlS₆ octahedron, angles 80 to 100°]", "Tl2": "6 S (2 at 3.19, 2 at 3.20 and 2 at 3.21 Å) [TlS₆ octahedron, angles 80 to 100°]", "Ce": "6 S (2 at 2.85 and 4 at 2.86 Å) [CeS₆ octahedron, angles 86 to 94°]", "Bi": "6 S (2 at 2.83 and 4 at 2.84 Å) [BiS₆ octahedron, angles 86 to 93°]", "S1": "2 Bi at 2.83 Å, 1 Ce at 2.85 Å and 3 Tl (1 at 3.19 and 2 at 3.21 Å)", "S2": "2 Bi at 2.84 Å, 1 Ce at 2.86 Å and 3 Tl (1 at 3.19 and 2 at 3.20 Å)"}, "lowest_mixture_of_other_formulas": [{"formula": "Tl4Bi2S5", "space_group": "Pnma", "share_of_atoms": 0.509, "formation_energy_eV_per_atom": -0.49, "structure_is_from": "the Materials Project"}, {"formula": "TlBiS2", "space_group": "R-3m", "share_of_atoms": 0.259, "formation_energy_eV_per_atom": -0.502, "structure_is_from": "the Materials Project"}, {"formula": "Ce3S5", "space_group": "Pnma", "share_of_atoms": 0.222, "formation_energy_eV_per_atom": -2.321, "structure_is_by_analogy": true}, {"formula": "Bi", "share_of_atoms": 0.009}], "energy_above_that_mixture_meV_per_atom": 0}, "structure": {"cell": {"a": 7.154, "b": 12.386, "c": 7.745, "beta": 107.92}, "sites": [["Tl", "2a", 0, 0, 0], ["Tl", "4g", 0, 0.3339, 0], ["Ce", "2d", 0, 0.5, 0.5], ["Bi", "4h", 0, 0.1664, 0.5], ["S", "4i", 0.2334, 0, 0.7086], ["S", "8j", 0.2384, 0.3322, 0.711]], "relaxed_in": "r²SCAN+rVV10", "before_relaxation": {"source": "a calculated one from the Alexandria database", "space_group": "C2/m", "cell": {"a": 7.207, "b": 12.488, "c": 7.869, "beta": 107.82}, "sites": [["Tl", "2a", 0, 0, 0], ["Tl", "4g", 0, 0.3324, 0], ["Ce", "2d", 0, 0.5, 0.5], ["Bi", "4h", 0, 0.1664, 0.5], ["S", "4i", 0.2363, 0, 0.7059], ["S", "8j", 0.2349, 0.3339, 0.7063]]}}, "notes_on_the_results": {"notes": ["Through its 6 S, each Tl shares edges with 6 Tl, 2 Ce and 4 Bi, and corners with 2 Ce and 4 Bi. Through its 6 S, Ce shares edges with 6 Tl and 6 Bi, and corners with 6 Tl. Through its 6 S, Bi shares edges with 6 Tl, 3 Ce and 3 Bi, and corners with 6 Tl.", "The magnetic order is undecided, since the lowest states are too close to rank with confidence. The spins lie 7.2 Å or more apart and hardly couple, so they would be paramagnetic at all but the lowest temperatures.", "The band gap runs from the top of the valence bands at the zone-boundary point k = (0, 1, 0.5) in the majority spin to the bottom of the conduction bands at the zone-boundary point k = (0, 1, 0) in the other. The least direct gap within one spin lies at the zone-boundary point k = (0, 1, 0). Here k is in the reciprocal axes of the conventional cell.", "With spin–orbit coupling it has no gap, as the valence and conduction bands, of both spins together, overlap by at least 0.02 eV."]}, "run_times": {"relaxation_and_ground_state": ["The learned potential PET-MAD, first guess at the structure, which DFT may not use (12 atoms): 13 s on 4 vCPUs (AMD EPYC).", "r²SCAN+rVV10 single point (12 atoms, 30 k-points, spin-polarised): 2.0 min on 4 vCPUs (Intel Xeon).", "r²SCAN+rVV10 single point, 6 runs (spin-polarised): from 31 s to 2.4 min (both of those: 24 atoms, 32 k-points, light settings) on 16 vCPUs, summing to 7.5 min.", "r²SCAN+rVV10 relaxation, 4 runs (spin-polarised): from 2.4 min (12 atoms, 135 k-points, 2 steps) to 4.1 min (12 atoms, 162 k-points, 2 steps) on 16 vCPUs, summing to 14 min.", "r²SCAN+rVV10 single point (12 atoms, 63 k-points, light settings): 18 s on 4 vCPUs (Intel Xeon).", "r²SCAN+rVV10 single point, 2 runs (24 atoms, 32 k-points, spin-polarised, light settings): 11 to 25 s each on 16 vCPUs.", "r²SCAN+rVV10 single point with band energies, 3 runs (12 atoms, spin-polarised): from 2.4 min (36 k-points, bands at 12 k-points) to 6.5 min (162 k-points, bands at 57 k-points) on 16 vCPUs (Intel Xeon), summing to 15 min.", "r²SCAN+rVV10+SOC single point with band energies (12 atoms, 36 k-points, bands at 12 k-points): 50 s on 16 vCPUs (Intel Xeon).", "Together these used 10 vCPU-hours."]}}